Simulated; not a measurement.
{"formula": "BaNiUS3", "space_group": "Cmcm", "property": "band gap", "method": {"name": "HSE06, without phonons or spin–orbit coupling", "program": "dft", "known_error": "We have no test on such magnets, and in our tests on four magnetic dioxides of actinides HSE06 missed the measured gap by 0.3 eV on average."}, "notes": ["Spin–orbit coupling, which is left out, splits the 5f bands of uranium, and may change this gap markedly.", "HSE06 can open a false gap in a magnetic chalcogenide, pnictide or intermetallic compound of V, Cr, Fe, Co or Ni that is really a metal, or make a real gap far too wide: in one of our tests three times the measured one.", "HSE06 with spin–orbit coupling isn't set up here for magnets.", "Coordinates of k are in the reciprocal axes of the conventional cell.", "The remaining notes are on the crystal's structure and ground state.", "A partly filled 5f shell has several states in r²SCAN, and a calculation can end in one that is up to 0.1 eV per atom above the lowest, with another gap and another ranking of the magnetic orders.", "The ground state's moments on uranium are the spins alone, without the orbital moments that spin–orbit coupling brings. The real moments on uranium, and their order, may be quite different, or they may vanish.", "r²SCAN puts the filled 5f levels of uranium too high and the empty ones too low, so the real gap may be much wider than r²SCAN's.", "The ground state's two gaps alone don't show whether spin–orbit coupling has inverted the bands.", "r²SCAN can choose the wrong magnetic order, or give one to a crystal that really has none."], "caution": "The crystal's structure or ground state is in some doubt; see the notes after the results.", "values": {"band_gap_eV": 1.04, "gap_type": "direct", "valence_top_at": "zone-boundary point k = (0, 1, 0)", "conduction_bottom_at": "zone-boundary point k = (0, 1, 0)", "least_direct_gap_eV": 1.04, "band_gap_with_spin_orbit_eV": null}, "structure": {"cell": {"a": 3.964, "b": 13.505, "c": 10.217}, "sites": [["Ba", "4c", 0, 0.2599, 0.25], ["Ni", "4c", 0, 0.53, 0.25], ["U", "4a", 0, 0, 0], ["S", "4c", 0, 0.9391, 0.25], ["S", "8f", 0, 0.3684, 0.571]], "relaxed_in": "r²SCAN", "starting_structure": "a calculated one from the Alexandria database"}, "ground_state": {"method": "r²SCAN", "program": "dft", "energy_above_hull_meV_per_atom": 0, "band_gap_eV": 0.27, "band_gap_with_spin_orbit_eV": 0.24, "magnetic_order": "ferrimagnetic", "kind_of_order_is_decided_in_this_method": false}, "notes_on_the_results": {"notes": ["Both edges belong to the majority spin.", "The remaining notes are on the crystal's structure and ground state.", "The magnetic order is undecided, since the lowest states are too close to rank with confidence.", "The gap depends on the order: in r²SCAN and on the same k-points, another state, with opposed spins and no net moment, has a gap that is 0.19 eV wider."]}, "run_times": {"this_property": ["HSE06 single point with band energies (12 atoms, 24 k-points, bands at 5 k-points, spin-polarised): 5.0 min on 16 vCPUs (AMD EPYC).", "PBEsol+U single point, 2 runs (12 atoms, 12 k-points, spin-polarised): 13 to 57 s each on 4 vCPUs.", "PBEsol+U search for the lowest filling of the orbitals (12 atoms, 12 k-points, spin-polarised, light settings): 15 s on 4 vCPUs (AMD EPYC).", "HSE06 single point with band energies, with its SCF unconverged, 2 runs (12 atoms, 24 k-points, bands at 5 k-points, spin-polarised): 2.4 to 2.5 min each on 16 vCPUs.", "Together these used 2.8 vCPU-hours."]}}